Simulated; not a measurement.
{"formula": "Ca2AgIn3", "space_group": "Pmm2", "property": "plasma frequency and Fermi velocity", "method": {"name": "r²SCAN", "program": "The DFT code and BoltzTraP2 26.3.1", "known_error": "In our tests on 28 metals, its plasma frequencies missed the measured ones by 13% in the median and were mostly too high, most of all in the magnets Fe and FeSn, at 1.7 and 2.6 times the measured."}, "notes": ["BoltzTraP2 interpolated the bands from 4032 irreducible k-points. The sums over the Fermi surface are at 300 K, without spin–orbit coupling. The plasma frequency is Drude's, unscreened. All electrons are taken to have one mean free path λ, which isn't calculated. Correlations that make electrons heavier are left out."], "values": {"plasma_frequency_eV": 4.93, "rms_fermi_velocity_1e5_m_per_s": 8.21, "resistivity_times_mean_free_path_1e-16_ohm_m2": 18.0, "lowest_plasma_frequency_eV": 3.12, "highest_plasma_frequency_eV": 7.1, "resistivity_times_mean_free_path_along_best_axis_1e-16_ohm_m2": 9.91, "resistivity_times_mean_free_path_along_worst_axis_1e-16_ohm_m2": 34.4}, "structure": {"cell": {"a": 3.71, "b": 4.892, "c": 8.536}, "sites": [["Ca", "1a", 0, 0, 0], ["Ca", "1b", 0, 0.5, 0.4796], ["Ag", "1c", 0.5, 0, 0.3185], ["In", "1c", 0.5, 0, 0.6445], ["In", "1d", 0.5, 0.5, 0.1631], ["In", "1d", 0.5, 0.5, 0.8252]], "relaxed_in": "r²SCAN", "starting_structure": "a calculated one from the Alexandria database"}, "ground_state": {"method": "r²SCAN", "program": "dft", "energy_above_hull_meV_per_atom": 23, "magnetic_order": "none"}, "notes_on_the_results": {"notes": ["The plasma frequency is 7.10 eV along a, 3.59 along b and 3.12 along c, with a root mean square of 4.93. On their own k-mesh, these sums have 0.36 states per eV and atom at the Fermi level.", "The resistivity times λ is 9.91 × 10⁻¹⁶ Ω m² along a, 27.0 along b and 34.4 along c, with a harmonic mean of 18.0."]}, "run_times": {"this_property": ["r²SCAN single point with band energies (6 atoms, 288 k-points, bands at 92 k-points): 29 s on 4 vCPUs (AMD EPYC).", "r²SCAN single point with band energies, 9 runs (6 atoms, 288 k-points): from 13 s (bands at 231 k-points) to 41 s (bands at 2,016 k-points) on 16 vCPUs (AMD EPYC), summing to 3.4 min.", "BoltzTraP2, band interpolation and Boltzmann transport, 4 runs (6 atoms, 6 bands): from 10 s (92 irreducible k-points) to 36 s (1,500 irreducible k-points) on 4 vCPUs (AMD EPYC), summing to 89 s.", "BoltzTraP2, band interpolation and Boltzmann transport (6 atoms, 6 bands, 4,032 irreducible k-points): 60 s on 32 vCPUs (AMD EPYC).", "Together these used 95 vCPU-minutes."]}}